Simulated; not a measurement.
{"formula": "TlPu(CO3)2", "space_group": "C2/c", "property": "orbital make-up of the electronic states", "method": {"name": "r²SCAN+U (U = 1 eV on Pu), with Löwdin's projections of the states", "program": "dft", "known_error": "We haven't tested it with a U on an f shell, and without a U another choice of orbitals often changes a share by 10 to 60% of itself, and typically moves a centre by 0.1 eV, or by 0.3 for an early metal's d and 0.7 for a metal's p."}, "notes": ["The DFT code projects the states on free atoms' orbitals, made orthogonal by Löwdin's method, and our own script averages over energy, so counts and shares are approximate.", "A shell's centre is the mean energy of the middle 80% of its filled states, over all its element's atoms, and its marks are the means around their 10% and 90% points. Its count includes its share of the bonds, so a formally empty shell has one too.", "What a shell has below the lowest energy that is counted, as in the 2s bands of N, O and F, is left out, so its count can be short.", "Energies are from the valence-band top, and states are counted down to −12 eV, or −17 for Tl 6s. A shell may have gaps between its marks, so its centre is a mean and needn't be a level. Weight in a distant band can pull a mark far out, and the centre too.", "The U lowers the filled states of the shell that it acts on and raises the empty ones, so these figures depend on its size.", "In reality the 5f states of Pu are much changed by spin–orbit coupling and by correlation, which are left out, so their figures are only a rough guide.", "The shares of the highest filled and the lowest empty state are means over any states that are degenerate with them. Those within 0.3 eV can differ, since a flatter band nearby can outweigh that state.", "The rest of the states lies in shells that aren't named, such as most elements' outer s, or in no orbital, as between the atoms. Most metals' empty p shells aren't projected on, so their neighbours' counts and shares take in part of that weight.", "The d shell of Pu is wide enough to take in part of the neighbours' states, so its weight in the filled states can be too high.", "These states are calculated without spin–orbit coupling, which would split Tl 6p.", "The remaining notes are on the crystal's structure and ground state.", "With spin–orbit coupling a gap in r²SCAN+U is usually too narrow, so it needn't be nearer the real one than the gap without.", "r²SCAN+U can choose the wrong magnetic order, or give one to a crystal that really has none."], "caution": "The crystal's structure or ground state is in some doubt; see the notes after the results.", "structure": {"cell": {"a": 8.981, "b": 9.703, "c": 7.133, "beta": 111.44}, "sites": [["Tl", "4e", 0, 0.1133, 0.25], ["Pu", "4e", 0, 0.6086, 0.25], ["C", "8f", 0.2268, 0.3828, 0.2564], ["O", "8f", 0.0868, 0.3818, 0.1117], ["O", "8f", 0.1731, 0.2133, 0.7248], ["O", "8f", 0.243, 0.0158, 0.6194]], "relaxed_in": "r²SCAN+U (U = 1 eV on Pu)", "starting_structure": "a calculated one from the Alexandria database"}, "values": {"filled_shells": {"Tl 6s": {"electrons_per_atom": 1.9, "centre_eV": -4.55, "lower_mark_eV": -6.5, "upper_mark_eV": -2.6}, "Tl 6p": {"electrons_per_atom": 0.4, "centre_eV": -5.19, "lower_mark_eV": -9.0, "upper_mark_eV": -3.3}, "Pu 6d": {"electrons_per_atom": 1.2, "centre_eV": -6.36, "lower_mark_eV": -9.8, "upper_mark_eV": -3.2}, "Pu 5f": {"electrons_per_atom": 5.2, "centre_eV": -0.84, "lower_mark_eV": -2.5, "upper_mark_eV": 0.0}, "C 2p": {"electrons_per_atom": 1.4, "centre_eV": -8.11, "lower_mark_eV": -8.7, "upper_mark_eV": -7.3}, "O 2p": {"electrons_per_atom": 4.7, "centre_eV": -5.24, "lower_mark_eV": -9.1, "upper_mark_eV": -2.8}}, "shares_within_0.3_eV_of_the_valence_band_top_percent": {"Pu 5f": 95, "O 2p": 3, "the rest": 1}, "shares_within_0.3_eV_of_the_conduction_band_bottom_percent": {"Pu 5f": 91, "O 2p": 4, "Pu 6d": 1, "C 2p": 1, "the rest": 2}, "shares_of_the_highest_filled_state_percent": {"Pu 5f": 95, "O 2p": 4, "the rest": 1}, "shares_of_the_lowest_empty_state_percent": {"Pu 5f": 92, "O 2p": 4, "Pu 6d": 2, "C 2p": 1, "Tl 6p": 1, "the rest": 1}}, "ground_state": {"method": "r²SCAN+U", "program": "dft", "energy_above_hull_meV_per_atom": 0, "magnetic_order": "antiferromagnetic"}, "notes_on_the_results": {"notes": ["The remaining notes are on the crystal's structure and ground state.", "The ground state's moments on plutonium are the spins alone, without the orbital moments that spin–orbit coupling brings. The real moments on plutonium, and their order, may be quite different, or they may vanish.", "The electrons with a U may settle in several states, and this is the lowest that a search found in this cell.", "The ground state's band edges weren't searched for again with spin–orbit coupling, so its gap with that may be too wide."]}, "run_times": {"this_property": ["r²SCAN+U single point with density of states (40 atoms, 36 k-points, 378-point k-mesh for the density of states, spin-polarised): 4.0 min on 16 vCPUs (Intel Xeon)."]}}